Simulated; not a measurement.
{"formula": "C12H12O6P2Pb", "space_group": "C2/c", "property": "orbital make-up of the electronic states", "method": {"name": "r²SCAN+rVV10, with Löwdin's projections of the states", "program": "our DFT code", "known_error": "In our tests on 61 crystals, our DFT code and VASP agreed within 0.05 eV on a centre and 1 point on a share nine times in ten, but another choice of orbitals often changes a share by 10 to 60% of itself, and typically moves a centre by 0.1 eV, or by 0.3 for an early metal's d and 0.7 for a metal's p."}, "notes": ["Our DFT code projects the states on free atoms' orbitals, made orthogonal by Löwdin's method, and our own script averages over energy, so counts and shares are approximate.", "A shell's centre is the mean energy of the middle 80% of its filled states, over all its element's atoms, and its marks are the means around their 10% and 90% points. Its count includes its share of the bonds, so a formally empty shell has one too.", "What a shell has below the lowest energy that is counted, as in the 2s bands of N, O and F, is left out, so its count can be short.", "Energies are from the valence-band top, and states are counted down to −12 eV, or −17 for Pb 6s. A shell may have gaps between its marks, so its centre is a mean and needn't be a level. Weight in a distant band can pull a mark far out, and the centre too.", "The shares of the highest filled and the lowest empty state are means over any states that are degenerate with them. Those within 0.3 eV can differ, since a flatter band nearby can outweigh that state.", "The rest of the states lies in shells that aren't named, such as most elements' outer s, or in no orbital, as between the atoms.", "These states are calculated without spin–orbit coupling, which would split Pb 6p.", "The remaining notes are on the crystal's structure and ground state.", "The gap in r²SCAN+rVV10 is typically 20 to 30% too narrow, by our tests."], "structure": {"cell": {"a": 31.244, "b": 5.463, "c": 8.229, "beta": 101.05}, "sites": [["Pb", "4e", 0, 0.079, 0.25], ["H", "8f", 0.0579, 0.3406, 0.5635], ["H", "8f", 0.1121, 0.0323, 0.6496], ["H", "8f", 0.1441, 0.393, 0.3927], ["H", "8f", 0.1899, 0.0875, 0.7738], ["H", "8f", 0.2218, 0.4499, 0.5145], ["H", "8f", 0.2452, 0.2027, 0.2057], ["C", "8f", 0.123, 0.2887, 0.0117], ["C", "8f", 0.1363, 0.0932, 0.1189], ["C", "8f", 0.1541, 0.4534, 0.9747], ["C", "8f", 0.1802, 0.063, 0.1888], ["C", "8f", 0.1979, 0.4219, 0.0441], ["C", "8f", 0.211, 0.2268, 0.1513], ["P", "8f", 0.0664, 0.3303, 0.9231], ["O", "8f", 0.0391, 0.1713, 0.0136], ["O", "8f", 0.0568, 0.2737, 0.7395], ["O", "8f", 0.0575, 0.3869, 0.4432]], "relaxed_in": "r²SCAN+rVV10", "starting_structure": "a measured one from the Crystallography Open Database"}, "values": {"filled_shells": {"Pb 6s": {"electrons_per_atom": 1.9, "centre_eV": -4.37, "lower_mark_eV": -7.0, "upper_mark_eV": -0.2}, "Pb 6p": {"electrons_per_atom": 0.8, "centre_eV": -3.37, "lower_mark_eV": -5.9, "upper_mark_eV": -1.3}, "H 1s": {"electrons_per_atom": 0.6, "centre_eV": -5.21, "lower_mark_eV": -9.2, "upper_mark_eV": -2.2}, "C 2p": {"electrons_per_atom": 2.9, "centre_eV": -3.72, "lower_mark_eV": -8.6, "upper_mark_eV": -0.3}, "P 3p": {"electrons_per_atom": 1.3, "centre_eV": -5.26, "lower_mark_eV": -8.7, "upper_mark_eV": -2.3}, "O 2p": {"electrons_per_atom": 5.0, "centre_eV": -2.84, "lower_mark_eV": -7.0, "upper_mark_eV": -0.7}}, "shares_within_0.3_eV_of_the_valence_band_top_percent": {"C 2p": 69, "O 2p": 24, "Pb 6s": 5, "the rest": 1}, "shares_within_0.3_eV_of_the_conduction_band_bottom_percent": {"C 2p": 85, "P 3p": 3, "O 2p": 2, "Pb 6p": 1, "H 1s": 1, "the rest": 7}, "shares_of_the_highest_filled_state_percent": {"O 2p": 53, "C 2p": 28, "Pb 6s": 15, "the rest": 3}, "shares_of_the_lowest_empty_state_percent": {"C 2p": 86, "P 3p": 3, "O 2p": 3, "the rest": 7}}, "ground_state": {"method": "r²SCAN+rVV10", "program": "our DFT code", "energy_above_hull_meV_per_atom": 120, "magnetic_order": "none"}, "run_times": {"this_property": ["Our DFT code, r²SCAN+rVV10 single point with density of states (66 atoms, 75 k-points, 847-point k-mesh for the density of states): 5.8 min on 16 vCPUs (AMD EPYC)."]}}